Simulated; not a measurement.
{"formula": "Ba2CuSb2", "space_group": "C2/m", "property": "electric field gradients and quadrupole couplings", "method": {"name": "r²SCAN+rVV10", "program": "dft", "known_error": "In our tests on 74 crystals, 83 quadrupole couplings of various elements lay typically 10% from the measured ones, and within 25% four times in five, though small ones can be far off."}, "notes": ["The gradients are for atoms at rest. Vzz is the tensor's principal value of largest size. A coupling is the size of eQVzz/h, for the isotope's tabulated quadrupole moment Q (Stone, IAEA, INDC(NDS)-0833, 2021). A site's number counts its element's sites in the structure's order.", "Spin–orbit coupling is left out, which can move the gradients at and beside Sb. In our tests it moved some heavy elements' by next to nothing, and Bi's in Bi₂Se₃ by over half."], "caution": "The crystal's structure or ground state is in some doubt; see the notes after the results.", "values": {"sites": {"Ba1": {"Vzz_1e21_V_per_m2": -8.05, "asymmetry": 0.38, "isotope": "137Ba", "quadrupole_coupling_size_MHz": 45.9, "highest_NQR_line_MHz": 23.5}, "Ba2": {"Vzz_1e21_V_per_m2": 5.31, "asymmetry": 0.36, "isotope": "137Ba", "quadrupole_coupling_size_MHz": 30.3, "highest_NQR_line_MHz": 15.5}, "Cu": {"Vzz_1e21_V_per_m2": 6.57, "asymmetry": 0.32, "Vzz_axis": "at 90° to its shortest bond (to Sb)", "isotope": "63Cu", "quadrupole_coupling_size_MHz": 34.9, "highest_NQR_line_MHz": 17.8}, "Sb1": {"Vzz_1e21_V_per_m2": 34.8, "asymmetry": 0.41, "isotope": "121Sb", "quadrupole_coupling_size_MHz": 457, "highest_NQR_line_MHz": 133}, "Sb2": {"Vzz_1e21_V_per_m2": 11.1, "asymmetry": 0.55, "isotope": "121Sb", "quadrupole_coupling_size_MHz": 146, "highest_NQR_line_MHz": 41.7}}}, "structure": {"cell": {"a": 12.474, "b": 4.623, "c": 12.083, "beta": 109.46}, "sites": [["Ba", "4i", 0.0842, 0, 0.4068], ["Ba", "4i", 0.3095, 0, 0.8579], ["Cu", "4i", 0.4212, 0, 0.1774], ["Sb", "4i", 0.047, 0, 0.9045], ["Sb", "4i", 0.3466, 0, 0.3521]], "relaxed_in": "r²SCAN+rVV10", "starting_structure": "a calculated one from the Alexandria database"}, "ground_state": {"method": "r²SCAN+rVV10", "program": "dft", "energy_above_hull_meV_per_atom": 30, "magnetic_order": "none"}, "notes_on_the_results": {"notes": ["By Löwdin's projections, Cu's d orbitals hold 9.79 electrons, and dxy + dx²−y² − (dxz + dyz)/2 − dz² is −0.04, with z along the axis of Vzz. These counts move charge from anions to cations, so they compare only between sites with like neighbours, and to about 0.03 electron. A positive imbalance makes Vzz more positive, but uneven p orbitals, which aren't counted, often outweigh it.", "At Ba1, Ba2, Sb1 and Sb2, a coarser mesh of k-points may change the gradient by up to a quarter, or by 0.04 × 10²¹ V/m² where it is small.", "The remaining notes are on the crystal's structure and ground state.", "The ground state's bands, in r²SCAN+rVV10, touch or overlap only slightly, and that functional can close a real gap."]}, "run_times": {"this_property": ["r²SCAN+rVV10 single point with electric field gradients, 2 runs (10 atoms): 32 s (675 k-points) and 47 s (1,296 k-points) on 16 vCPUs (AMD EPYC).", "r²SCAN+rVV10 single point (10 atoms, 288 k-points): 26 s on 16 vCPUs (AMD EPYC).", "Together these used 28 vCPU-minutes."]}}